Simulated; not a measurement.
{"formula": "AlVTe2O8", "space_group": "P2_1/c", "property": "relaxed structure and ground state", "method": {"name": "RPBE", "program": "dft", "in_general": "The crystal is relaxed with density functional theory in a plane-wave PAW code, using RPBE, a GGA functional, with spin. DFT starts from a learned potential's guess (PET-MAD or PET-OMat) where that lies near the starting structure, and from the starting structure too where the guess goes far. A few collinear magnetic orders are tried wherever a moment survives, and the relaxation keeps the starting symmetry unless such an order lowers it. All this is at 0 K, for perfectly ordered crystals, without zero-point energy, spin–orbit coupling, a Hubbard U or long-range dispersion forces."}, "caution": "Some of these results are doubtful; see the notes after them.", "values": {"volume_Å3_per_atom": 16.56, "density_g_per_cm3": 3.85, "formation_energy_eV_per_atom": -1.666, "band_gap_eV": 3.0, "least_direct_gap_eV": 3.0, "magnetic_order": "none"}, "structure": {"cell": {"a": 9.435, "b": 4.975, "c": 18.125, "beta": 110.91}, "sites": [["Al", "4e", 0.0033, 0.2276, 0.1721], ["V", "4e", 0.2355, 0.2107, 0.4234], ["Te", "4e", 0.1813, 0.6399, 0.0718], ["Te", "4e", 0.2737, 0.7406, 0.7714], ["O", "4e", 0.0358, 0.105, 0.5818], ["O", "4e", 0.0899, 0.0631, 0.8993], ["O", "4e", 0.0864, 0.5573, 0.2498], ["O", "4e", 0.1842, 0.5808, 0.8586], ["O", "4e", 0.19, 0.0626, 0.209], ["O", "4e", 0.2901, 0.1047, 0.5279], ["O", "4e", 0.3242, 0.5962, 0.1781], ["O", "4e", 0.3794, 0.1529, 0.9097]], "relaxed_in": "RPBE", "starting_structure": "a measured one from the Crystallography Open Database", "before_relaxation": {"space_group": "P2_1/c", "cell": {"a": 7.935, "b": 4.841, "c": 17.697, "beta": 112.86}, "sites": [["Al", "4e", 0.0121, 0.2488, 0.1756], ["V", "4e", 0.2713, 0.2241, 0.4285], ["Te", "4e", 0.2065, 0.6642, 0.0697], ["Te", "4e", 0.3295, 0.7344, 0.7791], ["O", "4e", 0.0339, 0.0806, 0.5798], ["O", "4e", 0.0967, 0.0465, 0.9007], ["O", "4e", 0.0995, 0.5707, 0.2507], ["O", "4e", 0.2224, 0.5689, 0.8616], ["O", "4e", 0.2324, 0.0759, 0.2144], ["O", "4e", 0.3317, 0.1088, 0.534], ["O", "4e", 0.3723, 0.6117, 0.1797], ["O", "4e", 0.4444, 0.1263, 0.9202]]}}, "measured": ["Measured at 298 K: a = 7.935 Å, b = 4.841 Å, c = 17.697 Å and β = 112.86° (Bae et al., Inorganic Chemistry, 2016; COD 4344686). The relaxed volume is 26.9% larger. In the measured cell, the relaxed fractional coordinates put the farthest atom 0.49 Å from its measured place."], "notes_on_the_results": {"notes": ["Relaxed AlVTe₂O₈: space group P2_1/c, 48 atoms in the primitive cell, 16.56 Å³ per atom, 3.85 g/cm³", "Neighbours: Al has 6 O at 1.84 to 2.12 Å [AlO₆ octahedron, uneven bonds, angles 81 to 98°]. V has 4 O at 1.62 to 1.85 Å [VO₄ tetrahedron, uneven bonds]. Te1 has 3 O (1 at 1.89, 1 at 1.93 and 1 at 1.94 Å) [TeO₃ trigonal pyramid]. Te2 has 4 O at 1.88 to 2.19 Å. O1 and O5 have 1 Te at 1.88 to 1.89 Å and 1 Al at 1.84 to 1.95 Å (Te–O–Al 134 to 136°). O2 has 1 V at 1.71 Å and 1 Al at 1.93 Å (V–O–Al 143°). O3 has 1 Te at 1.95 Å and 2 Al at 2.07 and 2.12 Å. O4 has 1 V at 1.82 Å, 1 Al at 1.91 Å (V–O–Al 126°) and 1 Te at 2.19 Å. O6 has 1 V at 1.85 Å and 1 Te at 1.94 Å (V–O–Te 127°). O7 has 2 Te at 1.93 and 2.08 Å (119° apart). O8 has 1 V at 1.62 Å. The shortest Al–V distance is 3.33 Å and Al–Al 3.78 Å.", "The strongest bonds, judged by their lengths, form layers, and the shortest contact between those is O–O at 3.59 Å.", "DFT ends in this structure from a learned potential's guess, which lay near the starting structure.", "Formation energy: −1.666 eV per atom, from fcc Al (space group Fm-3m), bcc V (space group Im-3m), trigonal Te (space group P3_121) and O₂ molecules.", "Magnetism: no moments survive from a start with parallel spins.", "Band gap (RPBE): 3.00 eV, direct, at the zone-boundary point k = (0.5, 0, 0). Here k is in the reciprocal axes of the conventional cell."], "on_the_method": {"caveats": ["Its layers, chains or molecules are all but unbound in this functional, so its volume probably depends on where the relaxation stopped."]}}, "run_times": {"this_calculation": ["The learned potential PET-OMat, first guess at the structure, which DFT may not use (48 atoms): 19 s on 4 vCPUs (AMD EPYC).", "RPBE single point (48 atoms, 16 k-points, spin-polarised): 13 s on 16 vCPUs (AMD EPYC).", "RPBE relaxation, 3 runs (48 atoms): from 8 s (12 k-points, 2 steps) to 93 s (16 k-points, 14 steps) on 16 vCPUs, summing to 1.9 min.", "RPBE single point with band energies, 2 runs (48 atoms, 12 k-points): 30 s (bands at 23 k-points) and 50 s (bands at 61 k-points) on 16 vCPUs (AMD EPYC).", "Together these used 57 vCPU-minutes."]}}